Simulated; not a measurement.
{"formula": "In2AlSb3", "space_group": "I-4m2", "property": "electric field gradients and quadrupole couplings", "method": {"name": "r²SCAN+rVV10", "program": "dft", "known_error": "In our tests on 74 crystals, 83 quadrupole couplings of various elements lay typically 10% from the measured ones, and within 25% four times in five, though small ones can be far off."}, "notes": ["The gradients are for atoms at rest. Vzz is the tensor's principal value of largest size. A coupling is the size of eQVzz/h, for the isotope's tabulated quadrupole moment Q (Stone, IAEA, INDC(NDS)-0833, 2021). A site's number counts its element's sites in the structure's order.", "Spin–orbit coupling is left out, which can move the gradients at and beside In and Sb. In our tests it moved some heavy elements' by next to nothing, and Bi's in Bi₂Se₃ by over half.", "The remaining notes are on the crystal's structure and ground state.", "Without spin–orbit coupling, a narrow gap in r²SCAN+rVV10 of a compound of Sb, Te, Hg or Tl can be too wide as well as too narrow.", "With spin–orbit coupling a gap in r²SCAN+rVV10 is usually too narrow, so it needn't be nearer the real one than the gap without."], "caution": "Some of these results are doubtful; see the notes after them.", "structure": {"cell": {"a": 4.519, "c": 19.214}, "sites": [["In", "4e", 0, 0, 0.3365], ["Al", "2a", 0, 0, 0], ["Sb", "2c", 0, 0.5, 0.25], ["Sb", "4f", 0, 0.5, 0.5762]], "relaxed_in": "r²SCAN+rVV10", "starting_structure": "a calculated one, made by putting other elements into a structure from the Materials Project or the Crystallography Open Database and relaxing it with the learned potential PET-OMat"}, "values": {"sites": {"In": {"Vzz_1e21_V_per_m2": -1.23, "asymmetry": 0.04, "isotope": "115In", "quadrupole_coupling_size_MHz": 23.0, "highest_NQR_line_MHz": 3.84}, "Al": {"Vzz_1e21_V_per_m2": 0.56, "asymmetry": 0.0, "isotope": "27Al", "quadrupole_coupling_size_MHz": 1.97, "highest_NQR_line_MHz": 0.592}, "Sb1": {"Vzz_1e21_V_per_m2": 1.28, "asymmetry": 0.0, "Vzz_axis": "along c", "isotope": "121Sb", "quadrupole_coupling_size_MHz": 16.8, "highest_NQR_line_MHz": 5.03}, "Sb2": {"Vzz_1e21_V_per_m2": 2.64, "asymmetry": 0.9, "Vzz_axis": "at right angles to c", "isotope": "121Sb", "quadrupole_coupling_size_MHz": 34.7, "highest_NQR_line_MHz": 9.32}}}, "ground_state": {"method": "r²SCAN+rVV10", "program": "dft", "energy_above_hull_meV_per_atom": 8, "magnetic_order": "none"}, "notes_on_the_results": {"notes": ["By Löwdin's projections, Sb1's p orbital along the axis of Vzz holds 1.17 electrons, and the two across it 1.18 each on average; Sb2's p orbital along the axis of Vzz holds 1.19 electrons, and the two across it 1.19 each on average. These counts move charge from anions to cations, so they compare only between sites with like neighbours, and to about 0.03 electron. In our tests an imbalance of under 0.2 electron followed the gradient poorly.", "Where the asymmetry is near 1, Vzz's sign and axis say little."]}, "run_times": {"this_property": ["r²SCAN+rVV10 single point with electric field gradients (6 atoms, 243 k-points): 13 s on 4 vCPUs (AMD EPYC).", "r²SCAN+rVV10 single point (6 atoms, 243 k-points): 15 s on 4 vCPUs (AMD EPYC).", "Together these used 1.9 vCPU-minutes."]}}